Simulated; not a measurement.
{"formula": "Al2Ge2O7", "space_group": "C2/c", "property": "point defect", "of": {"defect": "interstitial H"}, "method": {"name": "HSE06 supercell at one k-point, with the atoms held where r²SCAN left them after a search in PBEsol, and corrected for its size", "program": "VASP 6.6.1, with our DFT code for the band gap and the permittivities, and pydefect 0.10.1 for the correction", "known_error": "This sort of defect wasn't checked systematically, but donors' levels deeper than 0.1 eV were 0.3 eV from measured ones on average, and anion vacancies' 0.5 eV."}, "notes": ["Charges from +1 to −1 were calculated, in a supercell of 88 atoms whose images lie 9.8 Å apart. There, at one mean-value k-point, away from Γ, VASP relaxed eleven defect structures with PBEsol, and then, with r²SCAN, the best at each charge that the defect held. A relaxation stops, often at its first step in the second functional, once it is predicted to gain under 4 meV more in the first or 8 meV in the second, and that gain is counted. One that runs out of steps may have up to 50 meV left. The size correction (after Kumagai and Oba) uses a static permittivity of 6.1 to 9.1 by axis.", "Only its likeliest places were calculated, so a lower one may have been missed. Only the nearest neighbours are listed, so longer bonds may be left out.", "The remaining notes are on the crystal's structure and ground state.", "The gap in r²SCAN is typically 20 to 30% too narrow, by our tests."], "caution": "Some of these results are doubtful; see the notes after them.", "structure": {"cell": {"a": 7.159, "b": 7.742, "c": 9.716, "beta": 110.5}, "sites": [["Al", "8f", 0.1706, 0.0769, 0.4788], ["Ge", "8f", 0.2406, 0.2518, 0.7945], ["O", "4e", 0, 0.6657, 0.25], ["O", "8f", 0.1008, 0.0831, 0.1026], ["O", "8f", 0.2111, 0.2723, 0.3714], ["O", "8f", 0.2135, 0.4314, 0.1016]], "relaxed_in": "r²SCAN", "starting_structure": "a measured one from the Crystallography Open Database"}, "values": {"host_band_gap_eV": 5.62, "stable_charges": [1, -1], "transition_levels": [{"charges": "+1/-1", "above_valence_band_eV": 4.53, "below_conduction_band_eV": 1.09}]}, "ground_state": {"method": "r²SCAN", "program": "our DFT code", "energy_above_hull_meV_per_atom": 28, "magnetic_order": "none"}, "notes_on_the_results": {"notes": ["VASP then ran HSE06 on three of the defect's structures and on the perfect cell, with the atoms held. Those are the states that were stable in r²SCAN or might become so, and the hybrid hasn't tested any other charge. The valence-band top is the perfect cell's highest level, moved by r²SCAN's step from its k-point to the true top, and the gap of 5.6 eV is HSE06's by our DFT code.", "As the Fermi level rises through the gap, the defect's charge goes from +1 to −1. (+1/−1) lies 4.53 eV above the valence-band top and 1.09 eV below the conduction-band bottom. It takes more than one electron at once (negative U), and there the charge 0 lies 0.41 eV higher.", "Counting from the valence-band top, the study from r²SCAN's energies, in the same gap, has (+1/0) at 4.13 eV; (0/−1) unsettled at 4.79 eV. That study's energy at a charge of 0 isn't plain r²SCAN's, whose self-interaction tends to spread a carrier. The trapped electron's energy is taken from its orbital, as calculated in the same structure without that carrier. Not all of that study's levels are settled.", "At a charge of +1, it has 1 O at 1.04 Å. At a charge of −1, it has 1 Ge at 1.51 Å, and one O atom has moved 1.1 Å away from it.", "With self-interaction taken out, the study in r²SCAN traps an electron 1.50 eV from the conduction-band bottom, at a charge of 0. Methods can differ by half an eV or more on such a carrier, even on one structure.", "HSE06 often makes so wide a gap too narrow, by a few tenths of an eV or, in the widest, by over 2 eV, so levels may lie further from one edge or both than is given, and one just inside the true gap may be missed."]}, "run_times": {"this_property": ["Our DFT code, r²SCAN single point (22 atoms, 45 k-points): 7 s on 4 vCPUs (AMD EPYC 9R45).", "Our DFT code, HSE06 single point with band energies (22 atoms, 30 k-points, bands at 1 k-point): 48 s on 16 vCPUs (AMD EPYC).", "Our DFT code, r²SCAN single point with band energies (22 atoms, 75 k-points, bands at 4 k-points): 14 s on 4 vCPUs (AMD EPYC).", "Our DFT code, r²SCAN DFPT Γ-point phonons, permittivity and Born charges with their ground state (22 atoms, 45 k-points, further k-points of its own for the field's response): 35 s on 16 vCPUs (AMD EPYC).", "pydefect, finite-size charge corrections, 20 runs: 2 to 4 s each on 4 vCPUs, summing to 43 s.", "Its runs, timed or not, include those on the perfect crystal, and the semilocal search for the defect's structures."]}}